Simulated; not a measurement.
{"material": "amorphous B₄₅Si₃₂P₂₃ oxide", "nominal_atomic_percent": {"B": 15.57, "O": 65.4, "P": 7.96, "Si": 11.07}, "how_its_cells_were_made": "The learned potential PET-MAD-S 1.6 cooled 6 melts of about 100 atoms (starting temperature 3900 to 4500 K) at 110 to 120 K/ps, with its pressure corrected to DFT's, to 45% of their starting temperature, and then to 300 K in a few ps. VASP, in r²SCAN+rVV10 without spin, then relaxed each glass's atoms and volume at 0 K. Springs kept the hot anions from pairing. So fast a quench leaves more disorder than a real glass has, and the composition may really crystallise or unmix.", "cell": "Number 4 of 6. One cell's values scatter about the glass's.", "atoms_in_the_cell": {"B": 14, "O": 63, "P": 8, "Si": 11}, "structure": {"method": "A learned potential's quench, last relaxed in r²SCAN+rVV10 by our DFT code.", "cubic_cell_side_angstrom": 10.947, "positions_angstrom": {"B": [[2.84, 8.79, 6.71], [4.83, 10.13, 6.28], [3.45, 9.87, 8.78], [9.81, 6.75, 0.37], [1.1, 7.1, 6.85], [4.34, 4.97, 3.78], [0.61, 3.85, 8.21], [2.58, 2.88, 6.91], [8.77, 9.35, 8.39], [6.42, 1.8, 9.72], [0.97, 1.06, 3.72], [8.91, 10.19, 5.96], [9.69, 1.47, 5.25], [7.79, 8.8, 4.11]], "O": [[2.67, 2.7, 5.55], [3.62, 9.56, 5.9], [1.33, 6.6, 3.83], [4.96, 4.7, 5.09], [2.94, 9.96, 1.21], [8.68, 9.73, 4.73], [10.08, 1.34, 10.29], [3.69, 2.62, 7.67], [7.15, 7.05, 7.48], [8.6, 3.34, 10.86], [7.55, 5.65, 3.17], [2.49, 6.8, 10.1], [2.41, 6.58, 1.58], [4.16, 5.22, 0.24], [1.18, 4.69, 9.12], [5.36, 4.45, 2.78], [8.79, 7.55, 10.84], [9.58, 2.83, 5.86], [4.22, 9.68, 9.87], [9.89, 5.96, 4.15], [7.26, 7.75, 4.99], [3.22, 0.19, 8.34], [7.55, 3.29, 2.59], [1.53, 10.79, 3.41], [2.85, 8.58, 3.35], [0.73, 4.26, 4.51], [8.48, 1.53, 4.08], [10.18, 3.88, 8.09], [9.88, 9.25, 9.26], [1.87, 7.97, 6.16], [8.81, 9.95, 0.66], [8.55, 8.11, 3.04], [6.54, 1.04, 2.52], [3.15, 4.27, 3.49], [10.9, 6.5, 10.58], [6.63, 9.53, 3.56], [7.68, 9.24, 9.31], [0.82, 7.12, 8.16], [10.86, 1.23, 4.51], [4.34, 7.71, 0.58], [3.0, 8.8, 8.07], [9.34, 0.51, 6.19], [6.9, 4.99, 0.89], [4.93, 0.53, 6.45], [5.89, 9.34, 6.61], [5.65, 4.91, 7.42], [4.12, 6.38, 3.61], [1.32, 3.04, 7.41], [8.27, 4.71, 6.82], [8.72, 9.38, 7.08], [9.66, 6.16, 1.6], [5.62, 1.13, 8.9], [7.49, 5.24, 9.32], [8.07, 2.5, 7.99], [4.94, 6.96, 6.2], [7.48, 1.16, 10.37], [8.84, 1.5, 1.56], [4.29, 10.8, 3.27], [1.63, 2.17, 3.2], [5.58, 9.95, 1.15], [0.38, 6.13, 6.11], [3.17, 5.29, 6.8], [6.11, 3.09, 10.1]], "P": [[0.37, 5.74, 4.63], [3.42, 6.46, 0.37], [8.79, 9.08, 10.45], [8.84, 1.77, 10.88], [8.99, 3.33, 7.2], [6.77, 4.62, 2.37], [4.58, 5.45, 6.39], [7.88, 1.75, 2.75]], "Si": [[7.15, 5.47, 7.76], [4.25, 9.35, 0.46], [1.09, 6.25, 9.48], [7.24, 4.16, 10.46], [2.87, 10.11, 2.84], [6.36, 7.82, 6.28], [2.76, 7.02, 3.11], [5.79, 10.49, 2.67], [8.9, 6.59, 2.97], [4.4, 1.19, 7.84], [2.1, 3.33, 4.2]]}}, "density": {"method": "The volume that VASP's r²SCAN+rVV10 gave after the learned potential's quench.", "known_error": "It was 4% from the measured density (root mean square) in 45 oxide glasses and dense films.", "g_per_cm3": 2.17}, "thermal_conductivity": {"method": "Calculated by the harmonic theory of Allen and Feldman, in r²SCAN+rVV10 without spin, by our plane-wave PAW DFT code. That relaxed the cell's atoms again at its volume, to 0.003 eV/Å, and found its force constants by perturbation theory, at 500 eV and Γ. They were interpolated to 4×4×4 wavevectors, with the long-ranged forces of the Born charges. A mode's diffusivity sums its couplings to the others by the heat flux, and we gave that sum's delta function a Gaussian's standard deviation of 1.8 meV, which is four spacings of the lower half of the modes. The modes have Bose–Einstein statistics, and the structure is frozen at every temperature. Anharmonicity, the long free paths of sound waves, any electrons' heat and a film's interfaces are left out.", "known_error": "It usually reads low, and it failed its check on films. For about 55 bulk oxide glasses at room temperature, it gave a median 0.8 of the measured value, and 0.65 to 1.1 for eight in ten. About a quarter of those were measured as diffusivities, which we multiplied by our own heat capacities. For 19 oxide and nitride films the median was 0.8 too, but that range was 0.5 to 1.6, and it predicted the changes between one laboratory's films no better than assuming none. In–Zn and In–Ga–Zn oxides read 0.45 to 0.75, and no oxide of Hf or Zr could be checked. Other temperatures are nearly unchecked, and the cold values can be much lower still, as Si₃N₄'s was at 100 K.", "at_300_k_w_per_m_k": 0.708, "along_x_y_and_z_at_300_k_w_per_m_k": [0.675, 0.743, 0.706], "by_temperature_w_per_m_k": {"100 K": 0.367, "150 K": 0.492, "200 K": 0.583, "250 K": 0.653, "300 K": 0.708, "400 K": 0.789, "500 K": 0.844, "600 K": 0.883}}, "dielectric_response": {"method": "Perturbation theory in r²SCAN+rVV10 by our DFT code, on a shifted 2×2×2 mesh, with the ions' part from the harmonic modes at Γ. One soft mode can dominate that part in a cell.", "known_error": "These weren't themselves checked against measurements. In 356 oxide cells both constants were a median 2% above those of a method in VASP, whose static constant erred by about 25% against measured oxides. That one was 1.6 to 1.8 times too high for five of nine films with much La or Zr, and only 0.4 to 0.6 of the four highest measured constants, those of Nb₂O₅, SrTa₂O₆, LaLuO₃ and a bismuth borate.", "electronic_dielectric_constant": 2.19, "static_dielectric_constant": 4.11, "mean_born_charges_e": {"B": 2.4, "O": -1.55, "P": 3.47, "Si": 3.28}}, "run_times": ["r²SCAN+rVV10 relaxation, perturbation theory with a field and Allen–Feldman sums in our DFT code (96 atoms): 397 s on 16 vCPUs (AMD EPYC)."]}